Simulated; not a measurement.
{"formula": "Sc6InAl3", "space_group": "P2_1/m", "property": "magnetic ground state among collinear orders", "method": {"name": "r²SCAN", "program": "dft", "known_error": "On metals with no moment on V to Ni or in an f shell in our tests, it told rightly whether a magnet has a net moment or is an antiferromagnet in 4 of 7, gave moments to 7 of 18 that have no magnetic order, and made weak magnets' moments several times too large. Its competing phases and elements may have used any of our builds. Put on one zero, their energies agreed within 0.13 meV per atom in nine of ten, but about one magnetic run in fifty ended in another state."}, "notes": ["The moments are spins alone, and a site's is that within a sphere whose radius is about 0.4 of its atom's shortest bond.", "A label such as Sc1 counts that element's sites, in the structure's order."], "caution": "Some of these results are doubtful; see the notes after them.", "structure": {"cell": {"a": 8.612, "b": 4.84, "c": 10.522, "beta": 106.52}, "sites": [["Sc", "2e", 0.0472, 0.25, 0.4157], ["Sc", "2e", 0.2372, 0.25, 0.9954], ["Sc", "2e", 0.3641, 0.25, 0.3219], ["Sc", "2e", 0.405, 0.25, 0.6118], ["Sc", "2e", 0.6742, 0.25, 0.2108], ["Sc", "2e", 0.8489, 0.25, 0.8188], ["In", "2e", 0.5483, 0.25, 0.8973], ["Al", "2e", 0.1183, 0.25, 0.7083], ["Al", "2e", 0.7268, 0.25, 0.5249], ["Al", "2e", 0.9678, 0.25, 0.1199]], "relaxed_in": "r²SCAN", "starting_structure": "a calculated one from the Alexandria database"}, "values": {"magnetic_order": "antiferromagnetic", "kind_of_order_is_decided_in_this_method": false, "net_moment_μB_per_formula_unit": 0.0, "site_moments_μB": {"Sc1": [0.08, -0.08], "Sc3": [0.32, -0.32], "Sc4": [0.13, -0.13], "Sc5": [0.09, -0.09], "Sc6": [0.07, -0.07]}, "list_of_orders": [{"order": "parallel spins", "energy_meV_per_magnetic_atom": 0}, {"order": "the ground state's order (spins opposed in all of the Sc3–Sc3 pairs at 8.14 Å and all at 8.18 Å)", "energy_meV_per_magnetic_atom": 0.0}, {"order": "spins opposed in none of the Sc3–Sc3 pairs at 8.14 Å and all at 8.18 Å", "energy_meV_per_magnetic_atom": 4.0}, {"order": "spins opposed in all of the Sc3–Sc3 pairs at 8.14 Å and none at 8.18 Å", "energy_meV_per_magnetic_atom": 4.5}]}, "ground_state": {"method": "r²SCAN", "program": "dft", "energy_above_hull_meV_per_atom": 48}, "notes_on_the_results": {"notes": ["By their coarse meshes of k-points, the list's energies can be several meV off.", "The magnetic order is undecided, since the lowest states are too close to rank with confidence. One of them has a net moment of 1.1 μB per formula unit, and the values are for another. Spins are parallel out to 4.84 Å, and opposed in all of the Sc3–Sc3 pairs at 8.14 Å and in all at 8.18 Å. The spins form (001) layers 3.6 to 6.5 Å apart, two up and two down. DFT often gives a metal weak moments that the real one lacks, so this one's may not be real.", "This is the lowest state found from ten collinear starts. The list's distances and energies, per magnetic atom, are from rougher runs with fewer k-points, on the structure relaxed from parallel spins. With the full k-points, and relaxed only where that promised a gain, this state lies 0.7 meV per magnetic atom below parallel spins. Relaxing this order promised next to no gain, so its structure is the one to which the parallel start relaxed. The list leaves out the state without moments, which lies at +22. The atoms that count as magnetic here are 1/6 of the Sc."]}}